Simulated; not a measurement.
{"material": "MoNi₃ on ZnO(0001)", "family": "contacts to zinc oxide and gallium oxide", "design": {"semiconductor": "ZnO", "face": "(0001)", "contact": "MoNi3"}, "name": "MoNi₃ on ZnO(0001)", "semiconductor": "ZnO", "semiconductor_face": "(0001)", "contact": "MoNi3", "contact_structure": "relaxed from COD 1522820", "contact_space_group": "Pmmn", "spin": "none, so any magnetic order is left out", "terminating_element": null, "segregated_element": null, "method": "Periodic cells of alternating semiconductor and contact, each with two interfaces and its own orientation of the contact, which takes the strain. The learned potential PET-MAD chose each cell's endings and arrangement. Our DFT code then relaxed all but the semiconductor's middle in r²SCAN (PAW, 480 eV). A barrier joins r²SCAN's Fermi level to the bulk's HSE06 band edges through the electrostatic potential in that middle, with spin–orbit coupling in the valence edge. It is the named face's, and the interface energy is the mean of that face's and the opposite one's. The interface energy is against the bulk semiconductor and the strained contact, whose strain energy is the learned potential's, at the chemical potentials given, which are in the middle of any range that is left free, and against the pure element for any added atoms. That with no reservoir has each cell at the potentials that favour it least, of those that the two crystals allow. A relaxation has settled once its forces are under 0.12 eV/Å and the next step promises under 0.03 eV, or once they are under 0.35 eV/Å and two steps have gained under 0.03 eV.", "check_against_measurements": {"summary": "This method failed its comparison with measurements on such contacts. Against published electron barriers of 28 contacts on ZnO and β-Ga₂O₃, it was 0.57 eV off (root mean square), and 0.28 eV too low on average. The difference between two contacts was 0.75 eV off, which is worse than the 0.25 eV of predicting none, as it makes barriers vary with the metal far more than measured ones do. Compounds and interface energies are unchecked. That comparison came before the search was made to favour stoichiometric faces, and a rerun of most of its cases was still worse than predicting none. The calculated gaps of ZnO and β-Ga₂O₃ are only 2.50 and 4.19 eV, against a measured 3.35 (as quoted in Allen's thesis, University of Canterbury, 2008) and 4.88 (as quoted by Mock et al., Physical Review B 96, 245205, 2017), so hole barriers are probably too low. So these values are this method's, and aren't known to be a real contact's.", "properties": {}}, "notes": ["with one cell, the barrier is that of the arrangement found, and another search could give a different one", "on this polar face the barrier is rough, as the potential's slope in the semiconductor's middle is followed in a straight line to the face", "every interface is clean and at 0 K; the search lets the outer 3 to 4 Å of each crystal mix, which for a reactive metal can take up most or all of the contact, as that may be only 11 Å thick", "the search is short and can miss the lowest arrangement, and the barriers have no image lowering or band bending", "the k-mesh is shifted to leave out the zone's centre, so states at a band's very edge aren't sampled; a negative barrier means that the Fermi level lies in the band, and its size is rough", "VASP supplied the band edges' small steps from the k-mesh to the true extrema, and the spin–orbit shift", "in choosing the cells, any more or less O than a stoichiometric face has was priced at whichever end of the semiconductor's range of chemical potentials favours it least", "the search could add or remove outer atoms, so the element that meets the contact needn't be the one that usually ends this face"], "caution": "Some of these results are doubtful; see the notes after them.", "electron_barrier_eV": 0.12, "hole_barrier_eV": 2.37, "hse06_band_gap_eV": 2.5, "interface_energy_J_per_m2": 2.0, "interface_energy_with_no_reservoir_J_per_m2": 2.01, "values_are": "means over the cells", "cells_without_a_result": 0, "barrier_standard_error_eV": 0.27, "barrier_standard_error_is": "from the 0.27 eV by which such a contact's cells usually scatter", "chemical_potentials_against_the_elements_eV": {"Zn": -1.64, "O": -1.64, "Mo": -0.11, "Ni": -0.04}, "cells": [{"contact_face": "(111)", "contact_strains_percent": [6.4, -4.0], "area_angstrom2": 36.3, "formula": "Mo10Ni31O36Zn36", "electron_barrier_eV": 0.12, "hole_barrier_eV": 2.37, "interface_energy_J_per_m2": 2.0, "rough_electron_barrier_at_the_opposite_face_eV": -0.05, "k_mesh": [6, 6, 1], "largest_force_eV_per_angstrom": 0.094, "relaxation_settled": true, "thickest_mixed_layer_angstrom": 0.0, "contact_atoms": 41, "contact_atoms_over_3.6_angstrom_from_the_semiconductors": 28, "structure_from_the_learned_potential": {"lattice_angstrom": [[6.478, 0.0, 0.0], [-3.239, 5.61, 0.0], [0.944, -0.828, 36.952]], "species": ["Mo", "Ni", "Ni", "Ni", "Ni", "Mo", "Ni", "Ni", "Mo", "Ni", "Ni", "Ni", "O", "O", "O", "O", "Zn", "Zn", "Zn", "Zn", "O", "O", "O", "O", "Zn", "Zn", "Zn", "Zn", "O", "O", "O", "O", "Zn", "Zn", "Zn", "Zn", "O", "O", "O", "O", "Zn", "Zn", "Zn", "Zn", "O", "O", "O", "O", "Zn", "Zn", "Zn", "Zn", "O", "O", "O", "O", "Zn", "Zn", "Zn", "Zn", "O", "O", "O", "O", "Zn", "Zn", "Zn", "Zn", "Zn", "Zn", "O", "O", "O", "O", "Zn", "Zn", "Zn", "Zn", "O", "O", "O", "O", "Zn", "Zn", "Ni", "Ni", "Mo", "Ni", "Ni", "Mo", "Ni", "Ni", "Ni", "Ni", "Mo", "Ni", "Ni", "Mo", "Ni", "Ni", "Ni", "Ni", "Mo", "Ni", "Ni", "Mo", "Ni", "Ni", "Ni", "Ni", "Mo", "Ni", "Ni"], "cartesian_positions_angstrom": [[4.368, 0.158, -15.635], [2.204, 3.327, -15.189], [2.0, 0.712, -14.911], [-0.15, 3.833, -14.511], [-0.377, 1.323, -14.301], [-2.498, 4.427, -13.87], [3.732, 1.849, -13.726], [1.587, 4.964, -13.358], [1.45, 2.422, -12.971], [-0.651, 5.594, -12.631], [-1.037, 2.91, -12.482], [0.124, 0.452, -12.208], [1.654, 2.78, -10.938], [-0.056, 5.608, -10.778], [-1.548, 2.824, -10.671], [-0.003, 0.012, -10.432], [1.559, 4.662, -10.226], [3.296, 1.862, -10.21], [-1.599, 4.664, -10.036], [0.066, 1.935, -10.001], [1.591, 4.653, -8.225], [3.244, 1.876, -8.224], [-1.616, 4.67, -8.086], [0.019, 1.89, -8.08], [3.204, 5.59, -7.533], [3.251, 0.012, -7.518], [4.841, 2.796, -7.482], [1.659, 2.82, -7.488], [-0.009, -0.002, -5.557], [4.855, 2.803, -5.526], [0.003, 5.616, -5.552], [1.628, 2.809, -5.535], [1.617, 4.68, -4.894], [3.24, 1.865, -4.889], [-1.624, 4.682, -4.907], [0.003, 1.864, -4.904], [1.619, 4.675, -2.929], [3.239, 1.87, -2.929], [-1.619, 4.675, -2.929], [0.0, 1.87, -2.929], [0.0, 0.0, -2.296], [4.858, 2.805, -2.296], [0.0, 5.61, -2.296], [1.619, 2.805, -2.296], [0.0, 0.0, -0.316], [4.858, 2.805, -0.316], [0.0, 5.61, -0.316], [1.619, 2.805, -0.316], [1.619, 4.675, 0.316], [3.239, 1.87, 0.316], [-1.619, 4.675, 0.316], [0.0, 1.87, 0.316], [1.619, 4.675, 2.296], [3.239, 1.87, 2.296], [-1.619, 4.675, 2.296], [0.0, 1.87, 2.296], [0.0, 0.0, 2.929], [4.858, 2.805, 2.929], [0.0, 5.61, 2.929], [1.619, 2.805, 2.929], [0.0, -0.004, 4.919], [4.86, 2.808, 4.926], [-0.002, 5.597, 4.905], [1.621, 2.819, 4.913], [1.613, 4.685, 5.54], [3.229, 1.852, 5.493], [-1.618, 4.683, 5.54], [0.012, 1.867, 5.514], [-0.009, 0.006, 8.125], [-1.641, 2.772, 7.976], [3.216, 1.818, 7.474], [1.603, 4.708, 7.538], [0.036, 1.868, 7.511], [-1.616, 4.687, 7.546], [1.663, 2.827, 8.1], [3.233, 0.004, 8.228], [0.054, 1.969, 10.548], [-1.782, 4.415, 10.688], [1.706, 2.859, 10.068], [-0.029, 5.574, 10.269], [4.798, 2.656, 9.932], [6.472, 0.026, 10.164], [1.699, 4.623, 11.026], [3.236, 1.934, 11.0], [-0.393, 5.443, 12.259], [-0.725, 2.918, 12.617], [0.402, 0.433, 12.831], [3.449, 3.565, 13.004], [4.567, 0.992, 13.43], [1.138, 3.944, 13.669], [2.214, 1.56, 13.947], [-1.228, 4.641, 14.314], [-0.096, 2.002, 14.744], [2.909, 5.075, 14.971], [3.995, 2.65, 15.329], [0.6, 5.649, 15.564], [1.65, 3.171, 16.007], [1.492, 0.572, 16.215], [-0.687, 3.748, 16.585], [5.592, 1.131, 16.854], [3.418, 4.267, 17.288], [3.236, 1.64, 17.529], [1.047, 4.835, 17.948], [0.898, 2.23, 18.133], [-1.298, 5.351, 18.58], [5.025, 2.749, 18.759], [6.089, 0.339, 19.161], [2.666, 3.313, 19.417], [3.71, 0.838, 19.878], [0.288, 3.824, 20.109], [1.352, 1.413, 20.493], [4.438, 4.399, 20.729], [5.482, 1.942, 21.127]]}, "structure_relaxed_in_r2scan": {"lattice_angstrom": [[6.478, 0.0, 0.0], [-3.239, 5.61, 0.0], [0.985, -0.813, 36.94]], "species": ["Mo", "Ni", "Ni", "Ni", "Ni", "Mo", "Ni", "Ni", "Mo", "Ni", "Ni", "Ni", "O", "O", "O", "O", "Zn", "Zn", "Zn", "Zn", "O", "O", "O", "O", "Zn", "Zn", "Zn", "Zn", "O", "O", "O", "O", "Zn", "Zn", "Zn", "Zn", "O", "O", "O", "O", "Zn", "Zn", "Zn", "Zn", "O", "O", "O", "O", "Zn", "Zn", "Zn", "Zn", "O", "O", "O", "O", "Zn", "Zn", "Zn", "Zn", "O", "O", "O", "O", "Zn", "Zn", "Zn", "Zn", "Zn", "Zn", "O", "O", "O", "O", "Zn", "Zn", "Zn", "Zn", "O", "O", "O", "O", "Zn", "Zn", "Ni", "Ni", "Mo", "Ni", "Ni", "Mo", "Ni", "Ni", "Ni", "Ni", "Mo", "Ni", "Ni", "Mo", "Ni", "Ni", "Ni", "Ni", "Mo", "Ni", "Ni", "Mo", "Ni", "Ni", "Ni", "Ni", "Mo", "Ni", "Ni"], "cartesian_positions_angstrom": [[4.363, 0.142, -15.655], [2.21, 3.338, -15.209], [1.988, 0.734, -14.907], [-0.146, 3.8, -14.534], [-0.406, 1.322, -14.286], [-2.504, 4.472, -13.895], [3.73, 1.877, -13.754], [1.577, 4.967, -13.393], [1.483, 2.436, -12.962], [-0.66, 5.577, -12.63], [-1.043, 2.924, -12.487], [0.097, 0.449, -12.208], [1.662, 2.776, -10.92], [-0.055, 5.61, -10.76], [-1.538, 2.834, -10.66], [-0.013, 0.019, -10.424], [1.555, 4.657, -10.222], [3.309, 1.867, -10.216], [-1.604, 4.675, -10.028], [0.073, 1.941, -9.999], [1.59, 4.648, -8.206], [3.247, 1.876, -8.21], [-1.618, 4.671, -8.069], [0.022, 1.889, -8.07], [3.202, 5.59, -7.534], [3.252, 0.013, -7.519], [4.846, 2.796, -7.485], [1.663, 2.815, -7.486], [-0.012, -0.002, -5.55], [4.855, 2.803, -5.519], [0.002, 5.615, -5.545], [1.628, 2.808, -5.525], [1.615, 4.68, -4.897], [3.24, 1.866, -4.891], [-1.625, 4.683, -4.912], [0.002, 1.865, -4.907], [1.619, 4.675, -2.929], [3.239, 1.87, -2.929], [-1.619, 4.675, -2.929], [0.0, 1.87, -2.929], [0.0, 0.0, -2.296], [4.858, 2.805, -2.296], [0.0, 5.61, -2.296], [1.619, 2.805, -2.296], [0.0, 0.0, -0.316], [4.858, 2.805, -0.316], [0.0, 5.61, -0.316], [1.619, 2.805, -0.316], [1.619, 4.675, 0.316], [3.239, 1.87, 0.316], [-1.619, 4.675, 0.316], [0.0, 1.87, 0.316], [1.619, 4.675, 2.296], [3.239, 1.87, 2.296], [-1.619, 4.675, 2.296], [0.0, 1.87, 2.296], [0.0, 0.0, 2.929], [4.858, 2.805, 2.929], [0.0, 5.61, 2.929], [1.619, 2.805, 2.929], [-0.007, -0.002, 4.911], [4.854, 2.811, 4.92], [-0.01, 5.594, 4.896], [1.614, 2.824, 4.907], [1.608, 4.691, 5.56], [3.222, 1.852, 5.497], [-1.626, 4.689, 5.555], [0.007, 1.869, 5.524], [-0.017, 0.016, 8.18], [-1.653, 2.774, 7.983], [3.207, 1.809, 7.461], [1.598, 4.717, 7.547], [0.028, 1.867, 7.506], [-1.634, 4.695, 7.548], [1.66, 2.827, 8.11], [3.219, 0.004, 8.263], [0.031, 2.019, 10.585], [-1.824, 4.389, 10.744], [1.708, 2.849, 10.06], [-0.061, 5.569, 10.273], [4.77, 2.657, 9.92], [6.462, 0.044, 10.219], [1.681, 4.601, 11.047], [3.234, 1.924, 11.006], [-0.384, 5.429, 12.254], [-0.754, 2.907, 12.657], [0.348, 0.443, 12.817], [3.428, 3.554, 12.997], [4.543, 0.975, 13.451], [1.104, 3.92, 13.702], [2.22, 1.563, 13.917], [-1.256, 4.681, 14.312], [-0.074, 1.956, 14.764], [2.893, 5.05, 14.992], [4.018, 2.666, 15.315], [0.583, 5.69, 15.574], [1.683, 3.127, 16.001], [1.489, 0.557, 16.235], [-0.648, 3.733, 16.555], [5.581, 1.159, 16.859], [3.463, 4.242, 17.279], [3.236, 1.629, 17.531], [1.084, 4.85, 17.907], [0.909, 2.264, 18.125], [-1.26, 5.32, 18.564], [5.041, 2.744, 18.765], [6.133, 0.358, 19.135], [2.677, 3.336, 19.41], [3.756, 0.819, 19.856], [0.302, 3.837, 20.104], [1.398, 1.422, 20.462], [4.467, 4.437, 20.717], [5.527, 1.93, 21.092]]}}], "notes_on_the_results": {"notes": ["at electron barriers under 0.37 eV the Fermi level is inside r²SCAN's own conduction band, whose electrons may hold the barrier up"]}, "run_times": ["structure search with the learned potential PET-MAD (113 atoms): 398 s on 16 vCPUs (AMD EPYC).", "r²SCAN relaxation in our DFT code (113 atoms): 89 s on 16 vCPUs (AMD EPYC).", "r²SCAN single point in our DFT code (113 atoms): 611 s on 16 vCPUs (AMD EPYC)."]}